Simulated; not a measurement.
{"conductor": "TiB2 (AlB2 type)", "boundary": "(10-12)[1-210] symmetric tilt boundary", "disorientation_deg": 63, "series": ["The resistance of grain boundaries in TiB2 (AlB2 type): symmetric tilt about [1-210]", "The resistance of grain boundaries in TiB2 (AlB2 type): twins by 180° about the boundary's normal", "The resistance of the (10-12)[1-210] symmetric tilt boundary in AlB2 type conductors"], "method": "Landauer transmission at zero bias between two semi-infinite perfect crystals, from plane-wave PAW DFT in our DFT code, in r²SCAN, PBEsol and LAK (the meta-GGA of Lebeda, Aschebrock and Kümmel), all on one structure. The junction's potential comes from a slab of 151 atoms, with about 25 Å or more of each crystal, k-points that span 57 Å or more, Fermi–Dirac occupations at 300 K and no search for lower electronic states. Each crystal's potential comes from a bulk run of its own. The plane waves fade out smoothly around 360 eV in r²SCAN, 330 eV in PBEsol and 570 eV in LAK. The conductance per area, G, is averaged over the electrons' energies at 300 K, with the atoms at rest, and is summed over 2,070 inequivalent k-points in r²SCAN, which the program refined. With G₁ and G₂ the perfect crystals' ballistic conductances, the specific resistance is 1/G − (1/G₁ + 1/G₂)/2, a formula that takes the arriving electrons' directions to be randomised. 1 fΩ m² is 10⁻¹⁵ Ω m². In r²SCAN, PBEsol and LAK we left out the program's second self-consistent run, at 300 K and on refined k-points.", "structure_found_by": "The clean boundary is flat, ordered and at 0 K. 3,235 trials on interatomic potentials, ranked by the learned potential PET-MAD, proposed its forms, at the crystal's own composition. r²SCAN relaxed the best in a periodic bicrystal, whose boundaries are about 13 Å apart, and this is the lowest that ended soundly, or the simplest that ties with it. It was then set between two perfect crystals at r²SCAN's lattice, which were held at the offset of that bicrystal's grains, and r²SCAN relaxed the 19 Å between them again, in a slab with about 7 Å or more of each.", "tests": "On 15 ordered grain boundaries in 11 conductors, 25 Å of each crystal in the slab changed the resistance by at most 0.5%. Relaxing a region about 10 Å thicker around each of those boundaries changed its resistance by at most 2%. As a second code, SIESTA with TBtrans repeated 200 of our smaller ordered boundaries in PBEsol, on the same structures and by the same formula. Of those, 95 had a guest, and 183 were drawn at random. It gave no result on 2 more. Our DFT code's whole resistance differed from SIESTA's by a median 1.3%, and by at most 20%.", "lab_check": "We found no usable measurement of the resistance of a boundary or fault in such a compound. On elemental metals' clean boundaries this method missed its lab check, as in earlier studies, since real polycrystals resisted up to several times as much.", "results": {"r²SCAN": {"specific_resistance_fOhm_m2": 3.41, "conductance_per_fOhm_m2": 0.1519, "perfect_crystal's_ballistic_conductance_per_fOhm_m2": 0.315, "percent_of_channels_reflected": 51.7, "program's_estimate_of_the_k_sum's_error_in_the_conductance_percent": 0.7}, "PBEsol": {"specific_resistance_fOhm_m2": 3.54, "conductance_per_fOhm_m2": 0.1477, "perfect_crystal's_ballistic_conductance_per_fOhm_m2": 0.31, "percent_of_channels_reflected": 52.3, "program's_estimate_of_the_k_sum's_error_in_the_conductance_percent": 0.7}, "LAK": {"specific_resistance_fOhm_m2": 3.18, "conductance_per_fOhm_m2": 0.1598, "perfect_crystal's_ballistic_conductance_per_fOhm_m2": 0.325, "percent_of_channels_reflected": 50.8, "program's_estimate_of_the_k_sum's_error_in_the_conductance_percent": 0.6}}, "range_across_methods_as_percent_of_their_mean": 10.7, "resistivity_that_one_such_boundary_across_a_line_every_10_nm_would_add_uOhm_cm": {"r²SCAN": 34.1, "PBEsol": 35.4, "LAK": 31.8}, "copper_calculated_likewise": {"boundary": "Σ5 (210)[001] symmetric tilt boundary", "specific_resistance_fOhm_m2": {"r²SCAN": 0.142, "PBEsol": 0.14, "LAK": 0.146}, "this_boundary's_over_that": {"r²SCAN": 24, "PBEsol": 25, "LAK": 22}}, "the_boundary": {"about": "In r²SCAN, for the clean boundary in the periodic bicrystal. A bond joins unlike atoms within 2.97 Å. An atom is disturbed if its neighbours lie, as a root mean square, over a tenth of the shortest bond from their places in either grain.", "lattice_constants_A": [3.025, 3.025, 3.222], "energy_J_m2": 3.46, "excess_volume_A3_per_A2": 0.17, "repeat's_area_A2": 18.6, "the_boundary's_plane_is": "no mirror or glide plane", "disturbed_atoms_per_nm2": 48.4, "net_bonds_missing_per_nm2": 16.1, "shortest_distances_A": {"bicrystal": {"B–B": 1.68, "B–Ti": 2.21, "Ti–Ti": 2.78}, "bulk": {"B–B": 1.75, "B–Ti": 2.38, "Ti–Ti": 3.02}}}, "its_electrons": {"method": "r²SCAN", "percent_reflected_at_0.15_eV_below_the_Fermi_level_at_it_and_0.15_eV_above": [50, 51, 52], "least_and_most_Bader_charge_e": {"between_the_crystals": {"B": [-1.05, -0.1], "Ti": [1.36, 1.54]}, "in_the_lower_crystal": {"B": -0.77, "Ti": 1.54}}}, "structure": {"repeat_in_the_plane_A": [[3.0248, 0.0, 0.0], [0.0, 6.1506, 0.0]], "lower_crystal": {"fills_the_heights_below_A": 3.245, "vectors_A": [[-3.0248, 0.0, 0.0], [0.0, -6.1506, 0.0], [1.5124, 2.2313, 1.3723]], "atoms_A": [["Ti", 2.269, 5.488, 3.931], ["B", 0.756, 5.388, 5.761], ["B", 2.269, 6.132, 6.218]]}, "atoms_between_A": [["B", 2.269, 1.667, 3.475], ["Ti", 2.269, 5.485, 3.932], ["B", 2.269, 3.156, 4.391], ["B", 0.756, 3.9, 4.847], ["Ti", 0.756, 1.569, 5.305], ["B", 0.756, 5.386, 5.764], ["B", 2.269, 6.13, 6.217], ["Ti", 2.269, 3.802, 6.681], ["B", 2.269, 1.465, 7.129], ["B", 0.756, 2.212, 7.584], ["Ti", 0.756, 6.026, 8.054], ["B", 0.756, 3.701, 8.514], ["B", 2.269, 4.443, 8.97], ["Ti", 2.269, 2.102, 9.397], ["B", 2.269, 5.918, 9.911], ["B", 0.756, 0.5, 10.351], ["Ti", 0.756, 4.343, 10.827], ["B", 0.756, 2.004, 11.173], ["B", 2.269, 2.755, 11.569], ["Ti", 2.269, 0.536, 12.183], ["B", 2.269, 3.963, 12.73], ["B", 0.756, 2.839, 12.955], ["Ti", 0.756, 5.091, 13.88], ["B", 0.756, 1.278, 14.049], ["B", 2.269, 0.556, 14.577], ["Ti", 2.269, 2.887, 15.033], ["B", 2.269, 5.233, 15.597], ["B", 0.756, 4.466, 16.027], ["Ti", 0.756, 0.68, 16.425], ["B", 0.756, 2.984, 16.912], ["B", 2.269, 2.243, 17.357], ["Ti", 2.269, 4.575, 17.836], ["B", 2.269, 0.76, 18.28], ["B", 0.756, 0.016, 18.732], ["Ti", 0.756, 2.345, 19.196], ["B", 0.756, 4.681, 19.657], ["B", 2.269, 3.935, 20.112], ["Ti", 2.269, 0.119, 20.57], ["B", 2.269, 2.449, 21.031], ["B", 0.756, 1.706, 21.485], ["Ti", 0.756, 4.037, 21.941]], "upper_crystal": {"fills_the_heights_above_A": 22.173, "vectors_A": [[3.0248, 0.0, 0.0], [0.0, 6.1506, 0.0], [-1.5124, -2.2313, 1.3723]], "atoms_A": [["Ti", 0.756, 0.662, 16.455], ["B", 2.269, 0.763, 18.285], ["B", 0.756, 0.019, 18.742]]}}, "run_times": ["r²SCAN relaxation between two leads, in our DFT code (71 atoms): 51 s on 32 vCPUs (Intel Xeon).", "r²SCAN transmission in our DFT code (151 atoms): 1,130 s on 32 vCPUs (Intel Xeon).", "PBEsol transmission in our DFT code (151 atoms): 749 s on 32 vCPUs (AMD EPYC).", "LAK transmission in our DFT code (151 atoms): 4,011 s on 32 vCPUs (Intel Xeon)."]}